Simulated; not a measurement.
{"formula": "AgCuS", "space_group": "Pnma", "property": "point defect", "of": {"defect": "Ag vacancy"}, "method": {"name": "HSE06 supercell at one k-point, with the atoms held where r²SCAN left them after a search in PBEsol, and corrected for its size", "program": "VASP 6.6.1, with our DFT code for the band gap and the permittivities, and pydefect 0.10.1 for the correction"}, "notes": ["Charges from +1 to −1 were calculated, in a supercell of 48 atoms whose images lie 10.3 Å apart. There, at one mean-value k-point, away from Γ, VASP relaxed seven defect structures with PBEsol, and then, with r²SCAN, the best at each charge that the defect held. A relaxation stops, often at its first step in the second functional, once it is predicted to gain under 4 meV more in the first or 8 meV in the second, and that gain is counted. One that runs out of steps may have up to 50 meV left. The size correction (after Kumagai and Oba) uses a static permittivity of 12 to 22 by axis.", "A shallow level's depth isn't the hybrid's own, since the model takes its mass and permittivity from the study in r²SCAN.", "The remaining notes are on the crystal's structure and ground state.", "A measured crystal that otherwise matches it is reported with a distortion to a lower symmetry, which the calculated one lacks.", "r²SCAN puts Cu's and Ag's filled d levels too high, so such a compound's gap is typically 0.6 to 1.1 eV too narrow, and can close."], "caution": "Some of these results are doubtful; see the notes after them.", "structure": {"cell": {"a": 8.156, "b": 3.98, "c": 6.577}, "sites": [["Ag", "4c", 0.0127, 0.25, 0.1787], ["Cu", "4c", 0.24, 0.25, 0.8015], ["S", "4c", 0.2268, 0.25, 0.4519]], "relaxed_in": "r²SCAN", "starting_structure": "a measured one from the Crystallography Open Database"}, "values": {"host_band_gap_eV": 1.22, "stable_charges": [0, -1], "transition_levels": [{"charges": "0/-1", "above_valence_band_eV": 0.03, "below_conduction_band_eV": 1.19, "kind": "shallow acceptor"}]}, "ground_state": {"method": "r²SCAN", "program": "our DFT code", "energy_above_hull_meV_per_atom": 17, "magnetic_order": "none"}, "notes_on_the_results": {"notes": ["VASP then ran HSE06 on two of the defect's structures and on the perfect cell, with the atoms held. Those are the states that were stable in r²SCAN or might become so, and the hybrid hasn't tested any other charge. The valence-band top is the perfect cell's highest level, moved by r²SCAN's step from its k-point to the true top, and the gap of 1.2 eV is HSE06's by our DFT code.", "As the Fermi level rises through the gap, the defect's charge goes from 0 to −1. (0/−1) is shallow: no deeper state of its hole was found, and a hydrogen-like model with a calculated band mass of 0.58 free-electron masses binds it by roughly 0.033 eV. No positive state was found to be stable in the gap.", "Counting from the valence-band top, the study from r²SCAN's energies, in the same gap, has (0/−1) shallow, about 0.033 eV from the valence-band top by a hydrogen-like model.", "At a charge of −1, its 2 nearest S (at first 2.50 Å away) move about 0.1 Å inwards, and its 4 nearest Cu (at first 2.87 to 2.95 Å away) move by under 0.05 Å on average.", "In HSE06 some of the charge is in a band at a charge of 0, so that state is left out.", "These further numbers aren't settled. A state at a charge of 0 isn't counted, since some of the charge is in a band. If it is counted, then by HSE06's own states, at 0 and −1, (0/−1) lies 0.10 eV above the valence-band top. The energy of so spread a hole depends on the cell. At its one k-point, the perfect crystal's highest filled level lies 0.36 eV below the valence-band top, and the hole gains up to 0.15 eV by exchange with itself.", "The remaining notes are on the crystal's structure and ground state.", "The crystal's relaxation began in space group Pmc2_1 with 12 atoms in the primitive cell, and ended within 0.03 Å of the higher symmetry of space group Pnma."], "on_the_method": {"known_error": "This sort of defect wasn't checked systematically, but donors' levels deeper than 0.1 eV were 0.3 eV from measured ones on average, and anion vacancies' 0.5 eV."}}, "run_times": {"this_property": ["Our DFT code, r²SCAN single point (12 atoms, 54 k-points): 10 s on 4 vCPUs (AMD EPYC).", "Our DFT code, HSE06 single point with band energies (12 atoms, 72 k-points, bands at 2 k-points): 2.3 min on 16 vCPUs (AMD EPYC).", "Our DFT code, r²SCAN single point with band energies (12 atoms, 108 k-points, bands at 4 k-points): 13 s on 4 vCPUs (AMD EPYC).", "Our DFT code, r²SCAN DFPT Γ-point phonons, permittivity and Born charges with their ground state (12 atoms, 200 k-points, further k-points of its own for the field's response): 2.1 min on 16 vCPUs (AMD EPYC).", "pydefect, finite-size charge corrections, 7 runs: 2 to 3 s each on 4 vCPUs (AMD EPYC), summing to 18 s.", "Its runs, timed or not, include those on the perfect crystal, and the semilocal search for the defect's structures."]}}